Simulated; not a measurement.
{"formula": "Cs3Mn2Br8", "space_group": "R-3m", "property": "band gap", "method": {"name": "HSE06, without phonons or spin–orbit coupling", "program": "dft", "known_error": "In our tests HSE06 and r²SCAN disagreed on which magnets are half-metals, as on Co₂MnSi and Co₂FeSi, and we have no test of one spin's gap against measurement."}, "notes": ["HSE06 exaggerates a metal's splitting of the spins, and can make a half-metal of one that really has no such gap, or no moments.", "The calculation keeps the crystal's symmetry, so it could miss a gap that needs orbitals or charges to order, or atoms to pair.", "The remaining notes are on the crystal's structure and ground state.", "r²SCAN+U+rVV10 can choose the wrong magnetic order, or give one to a crystal that really has none."], "caution": "The crystal's structure or ground state is in some doubt; see the notes after the results.", "values": {"band_gap_eV": 0.0, "gap_of_one_spin_eV": 5.62, "sizes_of_the_largest_moments_within_atomic_spheres_μB": {"Mn": 4.25}}, "structure": {"cell": {"a": 7.456, "c": 30.054}, "sites": [["Cs", "3a", 0, 0, 0], ["Cs", "6c", 0, 0, 0.2067], ["Mn", "6c", 0, 0, 0.4045], ["Br", "6c", 0, 0, 0.323], ["Br", "18h", 0.1593, 0.8407, 0.1039]], "relaxed_in": "r²SCAN+U+rVV10 (U = 1.7 eV on Mn)", "starting_structure": "a calculated one from the Alexandria database"}, "ground_state": {"method": "r²SCAN+U+rVV10", "program": "dft", "energy_above_hull_meV_per_atom": 81, "band_gap_eV": 0.0, "magnetic_order": "ferromagnetic", "kind_of_order_is_decided_in_this_method": false}, "notes_on_the_results": {"notes": ["It is a half-metal in HSE06: the minority spin has a gap of 5.62 eV, with the Fermi level about 0.9 eV above the gap's lower edge.", "In r²SCAN+U+rVV10 it is a half-metal too.", "The remaining notes are on the crystal's structure and ground state.", "The magnetic order is undecided, since the lowest states are too close to rank with confidence.", "The Mn ions lie on a symmetry axis and, by a rough count from the net moment, may have their d level partly filled. Uniform strains that split it led to no clearly lower state, but no run started from a Jahn–Teller distortion that alternates from ion to ion. So r²SCAN+U+rVV10 could have missed a gap that needs such a distortion, or an order of the orbitals or charges.", "The crystal comes out as a metal with its U, which suits insulators: a U favours moments, and an order of charges or orbitals that would open a gap can be missed."]}, "run_times": {"this_property": ["HSE06 single point with band energies (13 atoms, 32 k-points, bands at 4 k-points, spin-polarised): 84 s on 16 vCPUs (Intel Xeon).", "HSE06 single point with band energies (13 atoms, 32 k-points, bands at 4 k-points, spin-polarised): 59 s on 32 vCPUs (Intel Xeon).", "PBEsol+U single point, 2 runs (13 atoms, 2×2×2 k-mesh, spin-polarised): 9 to 14 s each on 4 vCPUs (Intel Xeon).", "PBEsol+U search for the lowest filling of the orbitals (13 atoms, 2×2×2 k-mesh, spin-polarised, light settings): 28 s on 4 vCPUs (Intel Xeon).", "Together these used 57 vCPU-minutes."]}}